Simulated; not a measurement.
{"formula": "NiAlW2O8", "space_group": "P1", "property": "orbital make-up of the electronic states", "method": {"name": "r²SCAN+U (U = 2.4 eV on Ni and 3 eV on W), with Löwdin's projections of the states", "program": "our DFT code", "known_error": "In our tests on eleven compounds of Cr to Ni, VASP's U, which acts on other orbitals than our DFT code's, gave the d states 1 to 9 points more of the valence edge, in one made the lowest empty state another band's, and moved the d states' centre up by up to 0.4 eV and the anion's p down by up to 0.6 in the five where those were compared, while another choice of orbitals often changes a share by 10 to 60% of itself."}, "notes": ["Our DFT code projects the states on free atoms' orbitals, made orthogonal by Löwdin's method, and our own script averages over energy, so counts and shares are approximate.", "A shell's centre is the mean energy of the middle 80% of its filled states, over all its element's atoms, and its marks are the means around their 10% and 90% points. Its count includes its share of the bonds, so a formally empty shell has one too.", "What a shell has below the lowest energy that is counted, as in the 2s bands of N, O and F, is left out, so its count can be short.", "Energies are from the valence-band top, and states are counted down to −12 eV. A shell may have gaps between its marks, so its centre is a mean and needn't be a level. Weight in a distant band can pull a mark far out, and the centre too.", "The U lowers the filled states of the shell that it acts on and raises the empty ones, so these figures depend on its size.", "The shares of the highest filled and the lowest empty state are means over any states that are degenerate with them. Those within 0.3 eV can differ, since a flatter band nearby can outweigh that state.", "The rest of the states lies in shells that aren't named, such as most elements' outer s, or in no orbital, as between the atoms. Most metals' empty p shells aren't projected on, so their neighbours' counts and shares take in part of that weight.", "These states are calculated without spin–orbit coupling, which would split W 5d.", "The remaining notes are on the crystal's structure and ground state.", "The gap in r²SCAN+U may be too narrow, but a U on Mo or W can also open a gap in a crystal that is really a metal.", "The magnetic orders were compared without spin–orbit coupling, which is strong on W, and can change which is lowest.", "r²SCAN+U can choose the wrong magnetic order, or give one to a crystal that really has none."], "caution": "The crystal's structure or ground state is in some doubt; see the notes after the results.", "structure": {"cell": {"a": 4.973, "b": 5.528, "c": 9.017, "alpha": 90.27, "beta": 90.61, "gamma": 90.8}, "sites": [["Ni", "1a", 0, 0, 0], ["Ni", "1a", 0.4987, 0.2886, 0.5006], ["Al", "1a", 0.001, 0.9857, 0.5008], ["Al", "1a", 0.4979, 0.3006, 0.0016], ["W", "1a", 0.0055, 0.4792, 0.7511], ["W", "1a", 0.5061, 0.8215, 0.7479], ["W", "1a", 0.5122, 0.8234, 0.2457], ["W", "1a", 0.9971, 0.4794, 0.2527], ["O", "1a", 0.14, 0.2571, 0.3775], ["O", "1a", 0.1542, 0.7675, 0.3598], ["O", "1a", 0.1593, 0.7628, 0.8564], ["O", "1a", 0.1753, 0.2831, 0.8839], ["O", "1a", 0.3181, 0.0172, 0.6082], ["O", "1a", 0.319, 0.5319, 0.6371], ["O", "1a", 0.3287, 0.5303, 0.1355], ["O", "1a", 0.3502, 0.0456, 0.1134], ["O", "1a", 0.6383, 0.0402, 0.881], ["O", "1a", 0.6739, 0.5231, 0.8617], ["O", "1a", 0.6765, 0.0114, 0.3879], ["O", "1a", 0.6838, 0.5276, 0.3601], ["O", "1a", 0.824, 0.2871, 0.1126], ["O", "1a", 0.8262, 0.7621, 0.1309], ["O", "1a", 0.8306, 0.7609, 0.6277], ["O", "1a", 0.8577, 0.258, 0.6189]], "relaxed_in": "r²SCAN+U (U = 2.4 eV on Ni and 3 eV on W)", "starting_structure": "a calculated one from the Materials Project"}, "values": {"filled_shells": {"Ni 3d": {"electrons_per_atom": 8.2, "centre_eV": -3.89, "lower_mark_eV": -6.8, "upper_mark_eV": -2.2}, "Al 3p": {"electrons_per_atom": 0.6, "centre_eV": -6.57, "lower_mark_eV": -8.1, "upper_mark_eV": -3.9}, "W 5d": {"electrons_per_atom": 3.1, "centre_eV": -5.9, "lower_mark_eV": -8.0, "upper_mark_eV": -1.7}, "O 2p": {"electrons_per_atom": 5.0, "centre_eV": -4.85, "lower_mark_eV": -7.6, "upper_mark_eV": -2.5}}, "shares_within_0.3_eV_of_the_valence_band_top_percent": {"W 5d": 54, "O 2p": 37, "Ni 3d": 4, "Al 3p": 1, "the rest": 4}, "shares_within_0.3_eV_of_the_conduction_band_bottom_percent": {"W 5d": 64, "O 2p": 20, "Ni 3d": 10, "Al 3p": 1, "the rest": 5}, "shares_of_the_highest_filled_state_percent": {"W 5d": 53, "O 2p": 39, "Ni 3d": 4, "Al 3p": 1, "the rest": 4}, "shares_of_the_lowest_empty_state_percent": {"W 5d": 61, "Ni 3d": 19, "O 2p": 16, "Al 3p": 1, "the rest": 4}}, "ground_state": {"method": "r²SCAN+U", "program": "our DFT code", "energy_above_hull_meV_per_atom": 48, "magnetic_order": "antiferromagnetic"}, "notes_on_the_results": {"notes": ["The remaining notes are on the crystal's structure and ground state.", "The electrons with a U may settle in several states, and this is the lowest that a search found in this cell.", "The ground state's band edges weren't searched for again with spin–orbit coupling, so its gap with that may be too wide."]}, "run_times": {"this_property": ["Our DFT code, r²SCAN+U single point with density of states (48 atoms, 45 k-points, 396-point k-mesh for the density of states, spin-polarised): 15 min on 16 vCPUs (AMD EPYC)."]}}